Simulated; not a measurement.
{"formula": "Cu8ZnAl4", "space_group": "Pmm2", "property": "electric field gradients and quadrupole couplings", "method": {"name": "r²SCAN", "program": "dft", "known_error": "In our tests on 74 crystals, 83 quadrupole couplings of various elements lay typically 10% from the measured ones, and within 25% four times in five, though small ones can be far off."}, "caution": "Some of these results are doubtful; see the notes after them.", "structure": {"cell": {"a": 2.822, "b": 4.084, "c": 14.616}, "sites": [["Cu", "1a", 0, 0, 0], ["Cu", "1a", 0, 0, 0.2884], ["Cu", "1b", 0, 0.5, 0.1057], ["Cu", "1b", 0, 0.5, 0.706], ["Cu", "1c", 0.5, 0, 0.428], ["Cu", "1c", 0.5, 0, 0.7024], ["Cu", "1d", 0.5, 0.5, 0.255], ["Cu", "1d", 0.5, 0.5, 0.5566], ["Zn", "1a", 0, 0, 0.8373], ["Al", "1a", 0, 0, 0.5674], ["Al", "1b", 0, 0.5, 0.4047], ["Al", "1c", 0.5, 0, 0.1447], ["Al", "1d", 0.5, 0.5, 0.9521]], "relaxed_in": "r²SCAN", "starting_structure": "a calculated one from the Alexandria database"}, "values": {"sites": null}, "ground_state": {"method": "r²SCAN", "program": "dft", "energy_above_hull_meV_per_atom": 97, "magnetic_order": "none"}, "notes_on_the_results": {"notes": ["The gradients are for atoms at rest. Vzz is the tensor's principal value of largest size, in 10²¹ V/m², and η its asymmetry. C_Q is the size of eQVzz/h, for ⁶³Cu, which has spin 3/2 and Q = −220 mb (Stone, IAEA, INDC(NDS)-0833, 2021). A site's number counts its element's sites in the structure's order. None is given as a value, since a gradient at Cu didn't settle.", "At Cu1, Vzz = +3.04 along a and η = 0.49, so ⁶³Cu has C_Q = 16.2 MHz and its NQR line at 8.40 MHz.", "At Cu2, Vzz = +1.79 along c and η = 0.40, so ⁶³Cu has C_Q = 9.50 MHz and its NQR line at 4.88 MHz.", "The gradient at Cu3 didn't settle, since its Vzz of about +0.71 changes by 0.18 on a coarser mesh of k-points.", "At Cu4, Vzz = +2.65 along c and η = 0.09, so ⁶³Cu has C_Q = 14.1 MHz and its NQR line at 7.06 MHz.", "At Cu5, Vzz = +1.62 along b and η = 0.05, so ⁶³Cu has C_Q = 8.62 MHz and its NQR line at 4.31 MHz. A coarser mesh of k-points changes it by 11%.", "At Cu6, Vzz = +3.11 along c and η = 0.34, so ⁶³Cu has C_Q = 16.6 MHz and its NQR line at 8.43 MHz. A coarser mesh of k-points changes it by 5%.", "At Cu7, Vzz = +2.42 along c and η = 0.11, so ⁶³Cu has C_Q = 12.9 MHz and its NQR line at 6.46 MHz. A coarser mesh of k-points changes it by 9%.", "At Cu8, Vzz = +1.06 along b and η = 0.56, so ⁶³Cu has C_Q = 5.63 MHz and its NQR line at 2.96 MHz. A coarser mesh of k-points changes it by 6%.", "By Löwdin's projections, Cu1's d orbitals hold 9.73 electrons, and dxy + dx²−y² − (dxz + dyz)/2 − dz² is −0.02, with z along the axis of Vzz; Cu4's d orbitals hold 9.80 electrons, and dxy + dx²−y² − (dxz + dyz)/2 − dz² is −0.01, with z along the axis of Vzz; Cu6's d orbitals hold 9.78 electrons, and dxy + dx²−y² − (dxz + dyz)/2 − dz² is +0.03, with z along the axis of Vzz. These counts move charge from anions to cations, so they compare only between sites with like neighbours, and to about 0.03 electron. A positive imbalance makes Vzz more positive, but uneven p orbitals, which aren't counted, often outweigh it.", "Vzz at other sites: Zn −7.43, Al1 −0.41, Al2 −0.89, Al3 +0.62, Al4 +1.84.", "At another element's site that isn't called unsure, a coarser mesh of k-points may change the gradient by up to a quarter, or by 0.04 × 10²¹ V/m² where it is small."]}, "run_times": {"this_property": ["r²SCAN single point with electric field gradients, 2 runs (13 atoms): 30 s (540 k-points) and 68 s (1,056 k-points) on 16 vCPUs (Intel Xeon).", "r²SCAN single point (13 atoms, 540 k-points): 24 s on 16 vCPUs (AMD EPYC).", "Together these used 33 vCPU-minutes."]}}